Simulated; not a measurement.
{"material": "amorphous Hf₀.₆Sc₀.₄O₁.₁N₀.₄₇ on GaN", "family": "amorphous insulators on GaN and silicon carbide", "design": {"channel": "GaN", "host": "Hf", "guest": "Sc", "share": 0.4, "nitrogen": 0.3}, "what": "one cell of amorphous Hf₀.₆Sc₀.₄O₁.₁N₀.₄₇", "formula": "Hf24Sc16N18O45", "method": "Quenched from the melt with the learned potential PET-MAD, which also gave the vibrations, and relaxed with its cell in r²SCAN (our DFT code). The gap with vibrations is from one snapshot, so its difference from the gap at rest is noisy. A gap is at Γ. It passes over one filled level for every 20 anions, and up to as many empty ones that are spread over fewer than ten atoms. The optical permittivity is from r²SCAN in VASP.", "check_against_measurements": {"summary": "Barriers for holes were compared with 18 photoemission values from three groups, mostly of simple oxides on GaN. A change of insulator within one group's values was 0.63 eV off, against 1.03 eV for predicting no change, but among the metal oxides alone it was hardly better than predicting no change. Barriers for electrons failed the same check (1.6 eV off, no better than no change), and oxynitrides, the interface's own dipole and the other properties are unchecked.", "properties": {"barrier for holes": {"bar": "missed, with an error in a change of 0.63 eV, where 0.5 was allowed and predicting no change gives 1.03", "least_change_taken_as_resolved": "0.65 eV"}}, "failed": {"barrier for electrons": "an error in a change of 1.63 eV, against a bar of 0.50 and 1.60 for predicting no change"}}, "known_limit": "Against 12 measured cases on GaN and SiC, ten of this method's conduction edges were within about 0.8 eV, as often high as low. MgO's was about 3 eV too low, and that of an oxide of Al and Ti 1.5 eV too high. So a change in the barrier for electrons between insulators was no better than predicting none.", "caveats": ["By our own rule, a cell is partly crystallised if its cations' strongest Bragg peak is over half a perfect crystal's. Glassy ones have 0.15 to 0.4 of it, and some lie between.", "The hybrid's gaps of these glasses can miss those of real films by about 2 eV either way. Silica's is 9.9 eV against a measured 8.9 (Afanas'ev and Stesmans, 2000), and MgO's barriers on GaN are 2.3 eV for holes and 0.1 for electrons, against a measured 1.2 and 2.8 (Supardan and colleagues, 2019)."], "quench_ps": 13.8, "partly_crystallised": false, "density_g_cm3": 7.565, "optical_permittivity_zz": 5.183, "gap_ev": {"r2scan": 3.112, "hse06": 4.002, "dielectric_dependent_pbe0": 4.276, "dielectric_dependent_pbe0_with_vibrations": 4.096}, "cations": {"Hf": {"anions_around": 6.125, "median_bond_angstrom": 2.136}, "Sc": {"anions_around": 6.062, "median_bond_angstrom": 2.159}}, "largest_force_left_ev_angstrom": 0.033, "structure_from_learned_potential": {"lattice_angstrom": [[10.92, 0.0, 0.0], [0.0, 10.92, 0.0], [0.0, 0.0, 10.92]], "sites_fractional": [["O", 0.7546, 0.5764, 0.5125], ["O", 0.9447, 0.241, 0.103], ["Sc", 0.9954, 0.055, 0.1568], ["O", 0.4151, 0.4493, 0.3549], ["Hf", 0.4256, 0.8285, 0.3283], ["Sc", 0.3294, 0.6631, 0.5899], ["N", 0.2493, 0.7249, 0.9456], ["Hf", 0.896, 0.6224, 0.1429], ["O", 0.4569, 0.8108, 0.8254], ["N", 0.1703, 0.1502, 0.1998], ["Hf", 0.1581, 0.5445, 0.0414], ["O", 0.6334, 0.0487, 0.4256], ["Sc", 0.4827, 0.0457, 0.5492], ["O", 0.9658, 0.7066, 0.7036], ["N", 0.5999, 0.154, 0.6607], ["Hf", 0.4308, 0.6712, 0.9555], ["Hf", 0.9608, 0.8336, 0.3454], ["Hf", 0.2717, 0.0912, 0.3609], ["N", 0.4193, 0.7494, 0.1398], ["Hf", 0.7552, 0.0195, 0.6004], ["O", 0.6008, 0.8984, 0.6259], ["Sc", 0.132, 0.5945, 0.4138], ["Sc", 0.2039, 0.1554, 0.6873], ["Hf", 0.2213, 0.8259, 0.1087], ["O", 0.1725, 0.3391, 0.0418], ["O", 0.8088, 0.7938, 0.2152], ["O", 0.574, 0.9181, 0.2215], ["O", 0.722, 0.1242, 0.1828], ["N", 0.3432, 0.3003, 0.6999], ["N", 0.9387, 0.0306, 0.3357], ["Sc", 0.7415, 0.9756, 0.3014], ["N", 0.124, 0.1709, 0.8744], ["N", 0.7032, 0.3286, 0.0123], ["Hf", 0.6481, 0.8492, 0.8096], ["N", 0.7707, 0.5142, 0.245], ["O", 0.5799, 0.3302, 0.225], ["O", 0.8748, 0.2055, 0.8606], ["O", 0.301, 0.9336, 0.2411], ["O", 0.5078, 0.6716, 0.5724], ["N", 0.7264, 0.343, 0.4104], ["Sc", 0.5164, 0.3931, 0.0562], ["Hf", 0.6003, 0.4716, 0.3554], ["Hf", 0.3541, 0.5701, 0.229], ["Hf", 0.6945, 0.2994, 0.5895], ["N", 0.3555, 0.0452, 0.721], ["O", 0.3609, 0.9415, 0.4601], ["O", 0.1907, 0.4586, 0.2817], ["Sc", 0.2884, 0.889, 0.8155], ["O", 0.0579, 0.8783, 0.1807], ["Hf", 0.6356, 0.7209, 0.1613], ["Sc", 0.0881, 0.7017, 0.8401], ["O", 0.9121, 0.4631, 0.8458], ["O", 0.0837, 0.8926, 0.8297], ["O", 0.2152, 0.7753, 0.6807], ["O", 0.0464, 0.0398, 0.6333], ["O", 0.6977, 0.6905, 0.728], ["N", 0.3459, 0.5071, 0.0431], ["O", 0.8969, 0.0145, 0.0062], ["Hf", 0.003, 0.3168, 0.9313], ["Hf", 0.7317, 0.476, 0.9096], ["O", 0.4303, 0.127, 0.1381], ["O", 0.3227, 0.6864, 0.3862], ["O", 0.2981, 0.9778, 0.9935], ["Hf", 0.3469, 0.3473, 0.5094], ["N", 0.8198, 0.8659, 0.4814], ["O", 0.1493, 0.4909, 0.8591], ["Sc", 0.7477, 0.1368, 0.9825], ["O", 0.374, 0.5725, 0.7498], ["Hf", 0.9889, 0.1558, 0.4695], ["Sc", 0.0507, 0.8504, 0.626], ["O", 0.7512, 0.6231, 0.0258], ["Sc", 0.4846, 0.9618, 0.0605], ["O", 0.5784, 0.0564, 0.9219], ["O", 0.4009, 0.2735, 0.9451], ["O", 0.9693, 0.6334, 0.3194], ["O", 0.2482, 0.5069, 0.5338], ["Sc", 0.5478, 0.1609, 0.2779], ["O", 0.0146, 0.6725, 0.0035], ["N", 0.1791, 0.2016, 0.4891], ["Hf", 0.9658, 0.0375, 0.8357], ["N", 0.8002, 0.9583, 0.7718], ["Sc", 0.7732, 0.3154, 0.1937], ["O", 0.5947, 0.7236, 0.3559], ["O", 0.5313, 0.413, 0.5527], ["O", 0.9636, 0.3127, 0.3502], ["O", 0.7198, 0.4349, 0.7166], ["O", 0.0931, 0.7842, 0.4589], ["Hf", 0.3232, 0.4247, 0.842], ["Hf", 0.2639, 0.1647, 0.0325], ["Sc", 0.5583, 0.543, 0.6966], ["Hf", 0.6771, 0.7437, 0.5278], ["O", 0.1865, 0.6623, 0.1886], ["Hf", 0.8698, 0.4728, 0.4005], ["O", 0.543, 0.5543, 0.1811], ["O", 0.9964, 0.4646, 0.1098], ["N", 0.845, 0.1836, 0.5788], ["O", 0.9946, 0.5113, 0.5341], ["Sc", 0.8828, 0.5527, 0.674], ["Hf", 0.4716, 0.1655, 0.7935], ["O", 0.6076, 0.8081, 0.9957], ["Hf", 0.0909, 0.3217, 0.2156], ["N", 0.4182, 0.1862, 0.4143], ["N", 0.5437, 0.51, 0.8955]]}, "structure_after_r2scan": {"lattice_angstrom": [[11.312, 0.094, 0.232], [0.094, 10.919, -0.027], [0.232, -0.027, 10.625]], "sites_fractional": [["O", 0.7513, 0.5814, 0.5185], ["O", 0.9429, 0.2507, 0.1075], ["Sc", 0.9815, 0.0614, 0.1608], ["O", 0.4058, 0.4365, 0.3595], ["Hf", 0.4253, 0.8334, 0.3161], ["Sc", 0.3372, 0.6442, 0.5868], ["N", 0.25, 0.7248, 0.9436], ["Hf", 0.8954, 0.6277, 0.1359], ["O", 0.4704, 0.8227, 0.8616], ["N", 0.1496, 0.1466, 0.1984], ["Hf", 0.1619, 0.5489, 0.06], ["O", 0.6367, 0.0468, 0.426], ["Sc", 0.4854, 0.0439, 0.545], ["O", 0.9809, 0.716, 0.7053], ["N", 0.6001, 0.1555, 0.6601], ["Hf", 0.4222, 0.657, 0.9523], ["Hf", 0.9503, 0.8346, 0.3472], ["Hf", 0.2834, 0.0949, 0.3434], ["N", 0.4436, 0.7453, 0.1309], ["Hf", 0.7542, 0.0211, 0.5951], ["O", 0.606, 0.8986, 0.6358], ["Sc", 0.1133, 0.5904, 0.423], ["Sc", 0.2095, 0.1462, 0.6858], ["Hf", 0.2018, 0.8355, 0.1052], ["O", 0.1753, 0.3389, 0.0362], ["O", 0.8127, 0.7921, 0.2096], ["O", 0.5439, 0.9604, 0.2198], ["O", 0.7288, 0.1125, 0.1749], ["N", 0.3364, 0.2922, 0.699], ["N", 0.9305, 0.0328, 0.3466], ["Sc", 0.722, 0.9541, 0.2901], ["N", 0.1211, 0.1788, 0.8631], ["N", 0.6979, 0.3161, 0.0083], ["Hf", 0.662, 0.8521, 0.8195], ["N", 0.7533, 0.5346, 0.248], ["O", 0.5789, 0.3174, 0.2232], ["O", 0.8834, 0.213, 0.8608], ["O", 0.2866, 0.9233, 0.2401], ["O", 0.5114, 0.6692, 0.5792], ["N", 0.7323, 0.3397, 0.4007], ["Sc", 0.5142, 0.3904, 0.054], ["Hf", 0.5908, 0.4501, 0.3579], ["Hf", 0.3538, 0.5655, 0.2393], ["Hf", 0.6969, 0.2974, 0.588], ["N", 0.3617, 0.0397, 0.7214], ["O", 0.3639, 0.9505, 0.4521], ["O", 0.1849, 0.4664, 0.2658], ["Sc", 0.2967, 0.8835, 0.8171], ["O", 0.0452, 0.8851, 0.1775], ["Hf", 0.642, 0.6924, 0.1553], ["Sc", 0.0971, 0.6955, 0.8415], ["O", 0.9141, 0.471, 0.8403], ["O", 0.0977, 0.9006, 0.8248], ["O", 0.2318, 0.7682, 0.6755], ["O", 0.0527, 0.0396, 0.624], ["O", 0.7092, 0.694, 0.7298], ["N", 0.3455, 0.5033, 0.0463], ["O", 0.9035, 0.019, 0.0], ["Hf", 0.0051, 0.3251, 0.9279], ["Hf", 0.7357, 0.4632, 0.9073], ["O", 0.3862, 0.1455, 0.1704], ["O", 0.3463, 0.6859, 0.391], ["O", 0.2957, 0.9782, 0.9937], ["Hf", 0.3282, 0.3343, 0.507], ["N", 0.81, 0.8614, 0.4777], ["O", 0.1458, 0.4987, 0.8666], ["Sc", 0.7472, 0.1221, 0.9651], ["O", 0.3804, 0.5555, 0.7605], ["Hf", 0.9904, 0.158, 0.4707], ["Sc", 0.0777, 0.8508, 0.6262], ["O", 0.7644, 0.6167, 0.0152], ["Sc", 0.4877, 0.931, 0.0419], ["O", 0.5718, 0.0565, 0.9231], ["O", 0.4009, 0.2724, 0.9465], ["O", 0.9678, 0.6297, 0.3114], ["O", 0.236, 0.506, 0.5337], ["Sc", 0.5409, 0.1468, 0.2723], ["O", 0.0297, 0.6849, 0.0172], ["N", 0.1863, 0.2082, 0.4801], ["Hf", 0.971, 0.0454, 0.826], ["N", 0.797, 0.9738, 0.7787], ["Sc", 0.7655, 0.2954, 0.1907], ["O", 0.6035, 0.7639, 0.3446], ["O", 0.5416, 0.4145, 0.5537], ["O", 0.9698, 0.3228, 0.3639], ["O", 0.7229, 0.4324, 0.7159], ["O", 0.0846, 0.779, 0.4525], ["Hf", 0.3045, 0.4101, 0.8462], ["Hf", 0.2586, 0.1622, 0.0393], ["Sc", 0.5655, 0.5394, 0.6997], ["Hf", 0.6704, 0.7486, 0.5265], ["O", 0.2021, 0.6767, 0.1978], ["Hf", 0.857, 0.4823, 0.3959], ["O", 0.5346, 0.5423, 0.1932], ["O", 0.9981, 0.4679, 0.1053], ["N", 0.8452, 0.1819, 0.582], ["O", 0.9796, 0.5193, 0.532], ["Sc", 0.8753, 0.5759, 0.6783], ["Hf", 0.4706, 0.1596, 0.7954], ["O", 0.6472, 0.8285, 0.0126], ["Hf", 0.082, 0.3236, 0.2153], ["N", 0.4239, 0.1835, 0.4215], ["N", 0.5604, 0.5201, 0.907]]}, "run_times": ["r²SCAN and HSE06 on the channel's crystal in our DFT code (4 atoms): 11 s on 16 vCPUs (Intel Xeon).", "melt, quench and vibrations of the glass with PET-MAD, 6 runs (103 atoms): 3,506 to 3,638 s each on 4 vCPUs (AMD EPYC).", "r²SCAN relaxation of the glass in our DFT code, 6 runs (103 atoms): 106 to 465 s each on 16 vCPUs (AMD EPYC, Intel Xeon).", "levels of the glass in our DFT code, once with HSE06 and twice with dielectric-dependent PBE0, 6 runs (103 atoms): 338 to 1,127 s each on 16 vCPUs (AMD EPYC, Intel Xeon).", "melt and quench of the insulator on the channel with PET-MAD, 10 runs (291 atoms): 876 to 4,331 s each on 16 vCPUs (AMD EPYC, Intel Xeon).", "r²SCAN relaxation of the stack in our DFT code, 10 runs (381 atoms): 431 to 1,024 s each on 16 vCPUs (AMD EPYC, Intel Xeon)."]}